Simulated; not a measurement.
{"formula": "GeAsSe", "space_group": "C2/m", "property": "self-trapping of a carrier as a small polaron", "of": {"carrier": "electron"}, "method": {"name": "r²SCAN+rVV10 supercell at one k-point, searched from several distortions in PBEsol, with the carrier's self-interaction avoided by taking its energy from an orbital of the distorted, neutral cell and its forces from a run with a twentieth of it", "program": "VASP 6.6.1, with our DFT code for the permittivities", "known_error": "In 34 cases in oxides and halides, of which only three were free holes, it agreed with measurement on whether a carrier traps itself."}, "notes": ["A starting distortion around a single atom was calculated for Ge, and for no other element."], "caution": "The crystal's structure or ground state is in some doubt; see the notes after the results.", "values": {"trapping_energy_eV": 0.0}, "structure": {"cell": {"a": 11.511, "b": 3.84, "c": 6.773, "beta": 93.78}, "sites": [["Ge", "4i", 0.0514, 0, 0.2916], ["As", "4i", 0.4003, 0, 0.9192], ["Se", "4i", 0.1454, 0, 0.6151]], "relaxed_in": "r²SCAN+rVV10", "starting_structure": "a calculated one from the Alexandria database"}, "ground_state": {"method": "r²SCAN+rVV10", "program": "our DFT code", "energy_above_hull_meV_per_atom": 59, "magnetic_order": "none"}, "notes_on_the_results": {"notes": ["The supercell has 48 atoms, and its images lie 10.2 Å apart. In that cell, at one mean-value k-point, away from Γ, VASP relaxed four starting distortions with PBEsol, in which none bound the electron, and then the likeliest of them with r²SCAN+rVV10. In r²SCAN+rVV10, at that k-point, the undistorted cell's lowest empty orbital is 47% on Ge, 44% on As and 10% on Se, counting only what lies within spheres about the atoms, which would miss much of it if it is s-like.", "No self-trapped electron was found. From the likeliest starting structure it spread too far to count as localised in both functionals, even when the forces that it exerts on the atoms were artificially increased. So the trapping energy is given as 0. A large polaron, wider than the cell, isn't ruled out.", "The remaining notes are on the crystal's structure and ground state.", "The crystal lies 59 meV per atom above another structure of this formula, a measured one (COD 1524563) in space group Pnna.", "At its size, the gap in r²SCAN+rVV10 is typically 20 to 40% too narrow, by our tests, and can be under half the real one."]}, "run_times": {"this_property": ["Our DFT code, r²SCAN single point, 2 runs (6 atoms): 5 s (60 k-points) and 12 s (288 k-points) on 4 vCPUs (AMD EPYC).", "Our DFT code, r²SCAN single point with band energies (6 atoms, 162 k-points, bands at 235 k-points): 8 s on 16 vCPUs (AMD EPYC).", "Our DFT code, r²SCAN single point with band energies, 2 runs (6 atoms, 162 k-points): 8 s (bands at 15 k-points) and 12 s (bands at 50 k-points) on 4 vCPUs (AMD EPYC).", "Our DFT code, r²SCAN DFPT Γ-point phonons, permittivity and Born charges with their ground state (6 atoms, 288 k-points, further k-points of its own for the field's response): 87 s on 16 vCPUs (AMD EPYC)."]}}